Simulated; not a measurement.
{"formula": "TiV2O4", "space_group": "Fd-3m", "property": "band gap", "method": {"name": "HSE06, without phonons or spin–orbit coupling", "program": "dft", "known_error": "In our tests on seven magnetic oxides of Ti or V, HSE06's gap was 0.9 to 2.2 eV wider than the measured one."}, "notes": ["Whether the gap is direct is judged in the zone of the magnetic cell, which is twice as large as the crystal's primitive cell and folds its bands.", "HSE06 can hold up moments and open a false gap in a compound that is really a metal, as many with one d electron or a mixed valence are.", "The remaining notes are on the crystal's structure and ground state.", "r²SCAN+U can choose the wrong magnetic order, or give one to a crystal that really has none."], "caution": "The crystal's structure or ground state is in some doubt; see the notes after the results.", "structure": {"origin_choice": 2, "cell": {"a": 8.521}, "sites": [["Ti", "8a", 0.125, 0.125, 0.125], ["V", "16d", 0.5, 0.5, 0.5], ["O", "32e", 0.2502, 0.2502, 0.2502]], "relaxed_in": "r²SCAN+U (U = 1.4 eV on Ti and 1 eV on V)", "starting_structure": "a calculated one from the Open Quantum Materials Database"}, "values": {"band_gap_eV": 2.07, "gap_type": "indirect", "least_direct_gap_eV": 2.15, "sizes_of_the_largest_moments_within_atomic_spheres_μB": {"V": 2.15}}, "ground_state": {"method": "r²SCAN+U", "program": "dft", "energy_above_hull_meV_per_atom": 0, "band_gap_eV": 1.32, "magnetic_order": "antiferromagnetic"}, "notes_on_the_results": {"notes": ["The remaining notes are on the crystal's structure and ground state.", "In its magnetic order, a distortion strains the crystal by up to 0.4% and shifts atoms by up to 0.03 Å, which is averaged out in the structure that is given."]}, "run_times": {"this_property": ["HSE06 single point (28 atoms, 32 k-points, spin-polarised): 4.3 min on 16 vCPUs (AMD EPYC)."]}}